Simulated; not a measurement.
{"material": "amorphous Si₄₇N₄₃O₁₀ at 2.589 g/cm³", "nominal_atomic_percent": {"N": 43.0, "O": 10.0, "Si": 47.0}, "how_its_cells_were_made": "Learned potentials (NEPs) cooled 6 melts of about 100 atoms (starting temperature 4200 to 4600 K) at 7.4 to 32 K/ps, at the stated density. Of several coolings of each, the amorphous one of lowest energy was annealed by the learned potential PET-MAD. The amorphous ones were 4 from NEP89 and 2 from the NEP fitted to PBEsol. VASP, in r²SCAN+rVV10 without spin, then relaxed each glass's atoms at 0 K. Springs hindered gas molecules from forming while it was hot. The density is an input. So fast a quench leaves far more dangling bonds than a real film has, and the composition may really crystallise or unmix.", "cell": "Number 2 of 6. One cell's values scatter about the glass's.", "atoms_in_the_cell": {"N": 44, "O": 10, "Si": 48}, "structure": {"method": "A learned potential's quench, last relaxed in r²SCAN+rVV10 by our DFT code.", "cubic_cell_side_angstrom": 11.086, "positions_angstrom": {"N": [[11.01, 0.74, 10.01], [2.06, 7.45, 3.86], [7.94, 2.83, 6.77], [0.66, 8.86, 5.91], [6.86, 3.72, 4.35], [9.71, 3.85, 5.0], [3.08, 2.37, 6.75], [3.92, 3.69, 4.17], [1.2, 3.21, 5.37], [8.2, 1.3, 8.99], [10.06, 10.63, 7.65], [6.21, 8.36, 6.18], [5.51, 6.49, 10.56], [9.17, 8.36, 1.78], [0.72, 7.13, 1.49], [2.46, 2.33, 10.12], [10.2, 0.07, 1.73], [2.96, 9.84, 4.92], [5.2, 5.98, 5.09], [7.89, 5.9, 5.71], [1.59, 4.69, 0.54], [2.8, 10.5, 10.07], [4.84, 8.75, 8.88], [5.55, 1.38, 5.46], [3.48, 6.58, 1.56], [9.25, 8.11, 6.65], [10.7, 2.35, 7.5], [8.41, 5.65, 3.03], [2.52, 7.48, 10.22], [7.12, 4.24, 9.07], [7.39, 7.93, 4.0], [9.48, 5.03, 7.68], [0.51, 5.01, 3.16], [4.59, 6.11, 8.16], [5.72, 5.01, 2.24], [0.19, 9.25, 10.93], [1.28, 0.38, 6.37], [7.44, 9.69, 8.31], [8.51, 10.3, 10.85], [0.69, 11.08, 3.6], [10.31, 7.27, 4.03], [7.98, 10.38, 5.71], [7.17, 6.89, 8.18], [0.27, 2.67, 2.59]], "O": [[2.94, 5.06, 6.26], [4.1, 4.43, 11.04], [3.2, 2.79, 1.7], [5.82, 11.01, 9.96], [3.18, 7.59, 6.38], [1.27, 9.27, 8.38], [4.28, 0.1, 7.78], [5.63, 2.27, 7.99], [1.6, 0.7, 1.05], [2.69, 1.37, 4.06]], "Si": [[7.18, 2.62, 8.3], [4.04, 6.2, 6.46], [10.53, 7.93, 0.67], [6.83, 9.42, 4.79], [7.09, 2.28, 5.32], [5.25, 0.74, 3.71], [0.63, 6.7, 3.21], [7.0, 7.25, 0.33], [1.77, 0.89, 10.5], [7.44, 10.88, 9.57], [8.59, 6.52, 7.13], [8.69, 9.72, 7.13], [7.83, 9.37, 1.09], [10.23, 8.52, 5.19], [1.91, 0.11, 4.75], [6.33, 8.45, 7.89], [3.7, 2.3, 3.14], [8.5, 0.56, 4.59], [4.73, 5.57, 0.92], [4.13, 7.28, 9.44], [0.51, 0.99, 2.2], [8.78, 7.34, 3.18], [1.69, 9.12, 9.95], [9.28, 4.38, 0.48], [10.23, 10.7, 0.05], [4.39, 10.43, 9.23], [2.81, 3.43, 0.2], [9.56, 3.51, 6.73], [8.85, 4.76, 9.29], [10.0, 1.07, 8.57], [7.15, 10.86, 2.85], [8.29, 4.75, 4.51], [5.37, 4.59, 3.97], [2.2, 8.37, 5.34], [0.12, 3.63, 4.11], [2.88, 3.61, 5.56], [7.39, 5.32, 1.68], [10.14, 10.54, 3.47], [4.38, 9.67, 3.94], [6.62, 6.97, 5.24], [6.15, 5.69, 8.89], [0.3, 4.18, 1.63], [1.23, 2.07, 6.7], [9.08, 6.62, 10.54], [0.56, 10.08, 7.16], [4.57, 1.5, 6.98], [3.29, 7.91, 2.68], [2.02, 6.41, 0.57]]}}, "density": {"method": "It's an input.", "g_per_cm3": 2.59}, "pressure": {"method": "The static pressure at that density, in r²SCAN+rVV10 by our DFT code.", "known_error": "It was within 1.5 GPa of VASP's in 19 films. It depends on the quench, and isn't a prediction of a deposited film's stress.", "gpa": -6.2}, "thermal_conductivity": {"method": "Calculated by the harmonic theory of Allen and Feldman, in r²SCAN+rVV10 without spin, by our plane-wave PAW DFT code. That relaxed the cell's atoms again at its volume, to 0.003 eV/Å, and found its force constants by perturbation theory, at 500 eV and the k-point (¼, ¼, ¼). They were interpolated to 4×4×4 wavevectors, with the long-ranged forces of the Born charges. A mode's diffusivity sums its couplings to the others by the heat flux, and we gave that sum's delta function a Gaussian's standard deviation of 1.6 meV, which is four spacings of the lower half of the modes. The modes have Bose–Einstein statistics, and the structure is frozen at every temperature. Anharmonicity, the long free paths of sound waves, any electrons' heat and a film's interfaces are left out.", "known_error": "It failed its check, and can read far too low. For 17 films of silicon nitride, silicon and carbon at room temperature, it gave a median 0.7 of the measured value, and 0.4 to 1.0 for eight in ten. It told them apart no better than one constant does. Hydrogenated silicon came out at a third of the measured value, and a bulk diamond-like carbon at under a tenth. Three carbon films read 0.8 to 1.5 at room temperature, and 0.4 to 0.9 at 100 K.", "cautions": ["Some of these results are doubtful; see the notes after them."], "at_300_k_w_per_m_k": 1.09, "along_x_y_and_z_at_300_k_w_per_m_k": [1.11, 1.16, 0.984], "by_temperature_w_per_m_k": {"100 K": 0.422, "150 K": 0.667, "200 K": 0.851, "250 K": 0.986, "300 K": 1.09, "400 K": 1.22, "500 K": 1.29, "600 K": 1.34}, "notes_on_the_results": {"cautions": ["In this cell, halving or doubling the Gaussian changes the value at 100 K by 18%."]}}, "dielectric_response": {"method": "Perturbation theory in r²SCAN+rVV10 by our DFT code, on a shifted 2×2×2 mesh, with the ions' part from the harmonic modes at Γ. One soft mode can dominate that part in a cell.", "known_error": "These weren't checked against measurements, and defect levels in a quenched cell's gap can inflate them. In 16 cells the electronic constant was a median 7% above that of a method in VASP, and the static one 11%.", "electronic_dielectric_constant": 4.7, "static_dielectric_constant": 8.8, "mean_born_charges_e": {"N": -2.55, "O": -2.15, "Si": 2.78}}, "run_times": ["r²SCAN+rVV10 relaxation, perturbation theory with a field and Allen–Feldman sums in our DFT code (102 atoms): 712 s on 16 vCPUs (AMD EPYC)."]}